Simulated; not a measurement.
{"formula": "In2VO5", "space_group": "Cmcm", "property": "lattice thermal conductivity", "of": {"temperature_K": 300}, "method": {"name": "harmonic phonons by finite displacements in r²SCAN+U", "program": "Our DFT code for the forces and phonopy 4.13 for the interpolation, with our own scripts for the force constants and sums", "known_error": "In our tests of r²SCAN, 11 of 136 crystals with a measured structure had an imaginary mode, and in 7 crystals whose lowest mode was at 20i to 73i cm⁻¹, VASP's lay within 9 cm⁻¹ of it."}, "notes": ["Wavevectors q are in the reciprocal axes of the conventional cell. After ≡ comes the shortest equivalent one.", "The remaining notes are on the crystal's structure and ground state.", "r²SCAN+U can choose the wrong magnetic order, or give one to a crystal that really has none.", "A U can give moments to a compound with one d electron that really has none, as it does the metal SrVO₃, and VO₂, whose ions really pair."], "caution": "Some of these results are doubtful; see the notes after them.", "values": {"conductivity_W_per_m_K": null}, "structure": {"cell": {"a": 3.791, "b": 10.731, "c": 10.344}, "sites": [["In", "8f", 0, 0.1393, 0.0665], ["V", "4c", 0, 0.8334, 0.25], ["O", "4c", 0, 0.2854, 0.25], ["O", "8f", 0, 0.0492, 0.6211], ["O", "8f", 0, 0.2926, 0.5933]], "relaxed_in": "r²SCAN+U (U = 1 eV on V)", "starting_structure": "a calculated one from the Alexandria database"}, "ground_state": {"method": "r²SCAN+U", "program": "our DFT code", "energy_above_hull_meV_per_atom": 92, "magnetic_order": "antiferromagnetic"}, "notes_on_the_results": {"notes": ["No conductivity was calculated, since the Boltzmann equation needs every phonon to be real.", "There are imaginary modes at 4 of the 6 wavevectors that were calculated. The lowest calculated mode is 228i cm⁻¹ at the zone-boundary point q = (1, 0, 0) ≡ (0, 1, 0). It has 77% of its kinetic energy on V and 20% on O, and moves the atoms mostly along a. V moves furthest. So the crystal would distort at 0 K, unless zero-point motion prevents it. Heat can make such a structure stable, which harmonic phonons can't show.", "The remaining notes are on the crystal's structure and ground state.", "Another structure of this formula, one from the Materials Project in space group Pna2_1, lies 92 meV per atom below the crystal."]}, "run_times": {"this_property": ["Our DFT code, r²SCAN+U single point, 66 runs (spin-polarised): from 23 s (32 atoms, 64 k-points) to 2.6 min (64 atoms, 32 k-points) on 16 vCPUs (AMD EPYC), summing to 90 min.", "Our DFT code, PBEsol+U single point, 2 runs (32 atoms, 24 k-points, spin-polarised): 18 to 27 s each on 4 vCPUs (AMD EPYC).", "Our DFT code, PBEsol+U single point (32 atoms, 90 k-points, spin-polarised): 13 s on 16 vCPUs (AMD EPYC).", "Our DFT code, PBEsol+U search for the lowest filling of the orbitals (32 atoms, 6 k-points, spin-polarised, light settings): 1.7 min on 4 vCPUs (AMD EPYC).", "Our DFT code, PBEsol+U relaxation (32 atoms, 24 k-points, spin-polarised, 6 steps): 16 s on 16 vCPUs (AMD EPYC).", "Our DFT code, PBEsol+U single point with band energies, 3 runs (32 atoms, 90 k-points, spin-polarised): from 18 s (bands at 10 k-points) to 43 s (bands at 63 k-points) on 16 vCPUs (AMD EPYC), summing to 84 s.", "Our DFT code, PBEsol+U DFPT permittivity and Born charges with their ground state (32 atoms, 72 k-points, further k-points of its own for the field's response, spin-polarised): 2.5 min on 16 vCPUs (AMD EPYC).", "phonopy, phonon spectrum and thermal properties from given force constants (16 atoms): 5 s on 4 vCPUs (AMD EPYC).", "phonopy, phonon density of states from given force constants (16 atoms): 3 s on 4 vCPUs (AMD EPYC).", "Together these used 25 vCPU-hours."]}}